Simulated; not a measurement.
{"formula": "PrOBr", "space_group": "P4/nmm", "property": "thermal expansion", "method": {"name": "the quasi-harmonic approximation to first order (Grüneisen's relation), by finite displacements in r²SCAN+rVV10", "program": "Our DFT code for the forces and stresses, with our own scripts for the phonons and their sums", "known_error": "In our test of r²SCAN on 31 insulators without moments, mostly simple and all bonded in three dimensions, which left out unsettled results, the mean coefficient near 300 K was typically 9% from the measured one, and nine in ten were within 20%."}, "notes": ["Wavevectors q are in the reciprocal axes of the conventional cell.", "Our tests of these vibrations against measurement had no crystal with a partly filled 4f shell in the core.", "The remaining notes are on the crystal's structure and ground state.", "Pr is calculated as trivalent, with its 4f electrons held in the core, so their moment and levels are left out. Its PAW file is pslibrary's, regenerated with an added f projector that was set by agreement with VASP.", "Pr's filled 4f level can really lie above the anions' bands, and narrow the gap greatly.", "The gap in r²SCAN+rVV10 is usually too narrow, unless a real 4f level lies inside it."], "caution": "Some of these results are doubtful; see the notes after them.", "structure": {"origin_choice": 2, "cell": {"a": 4.107, "c": 7.364}, "sites": [["Pr", "2c", 0.25, 0.25, 0.1613], ["O", "2a", 0.75, 0.25, 0], ["Br", "2c", 0.25, 0.25, 0.636]], "relaxed_in": "r²SCAN+rVV10", "starting_structure": "a measured one from the Crystallography Open Database"}, "values": {"mean_linear_expansion_at_300_K_1e-6_per_K": null}, "ground_state": {"method": "r²SCAN+rVV10", "program": "our DFT code", "energy_above_hull_meV_per_atom": 0, "magnetic_order_without_4f_moments": "none"}, "notes_on_the_results": {"notes": ["The expansion isn't settled, since its modes vary too much over the zone: a set of wavevectors and a finer one give mean linear coefficients of 15.4 and 17.3 × 10⁻⁶/K, and differ by up to 10.6 along an axis. The numbers that follow may be far off, and aren't counted as results. The phonons are frozen waves at 4 special wavevectors, in supercells of up to 24 atoms, with the crystal pulled and pushed by up to 0.8%. As a check, a set that samples the zone more coarsely (2 special wavevectors, in supercells of up to 24 atoms) gives a mean coefficient of 15.4 × 10⁻⁶/K and a mean Grüneisen parameter of 1.24, both at 300 K. Along an axis the two sets' coefficients differ by up to 10.6 × 10⁻⁶/K. Both sets were chosen from the lattice alone, since none of the learned potentials could guide the choice.", "At 300 K the mean linear coefficient is 17.3 × 10⁻⁶/K: 7.6 across c and 36.6 along c. The mean coefficient is 14.1 at 100 K, 16.6 at 200 K and 17.6 at 400 K. By 500 K its length along an axis has changed by over 1.7%, beyond which this first-order theory isn't trusted. At face value, and if the crystal stays solid, it gives 17.7 at 500 K, 17.8 at 700 K, 17.9 at 1000 K, 17.9 at 1300 K and an average of 17.7 from 300 to 1000 K, which isn't counted as a result. The modes and the stiffness are kept as at 0 K, so above 300 K a real crystal's coefficient usually rises further than these do.", "At 300 K the coefficient is the mean Grüneisen parameter, 1.40, times the heat capacity, 1.77 J/(K cm³), over three times the bulk modulus, 47.7 GPa by Reuss's bound, all at the volume that zero-point motion gives at 0 K. The first two multiply to the thermal pressure coefficient, by which the pressure rises at fixed volume: 2.47 MPa/K. The full quasi-harmonic approximation, which lets the crystal soften as it swells, gives 77.0 × 10⁻⁶/K, which differs by over 15%, and so isn't counted as a result. In our test on alkali halides it was 30 to 60% above measurement in PBEsol, and 10 to 25% in r²SCAN, while the first-order value was within 10% in both. Here the full approximation takes each frequency as a straight line in the strain. In our test on seven cubic crystals, a fifth to a third of its rise over the first-order value came from that simplification.", "The lowest third of the modes, at 88 cm⁻¹ on average and with 59% of their kinetic energy on Br, have a Grüneisen parameter of 2.28, and add 10.4 × 10⁻⁶/K to the mean coefficient. For the middle third (147 cm⁻¹, 59% on Pr) those are 1.31 and 5.8, and for the highest (416 cm⁻¹, 97% on O) 0.31 and 1.0. In the coarser set of wavevectors the parameters differ from these by up to 0.55, and the frequencies by up to 1%. No mode at these wavevectors has a negative Grüneisen parameter.", "If the cell were held, the thermal pressure would grow by 3.19 across c and 2.45 along c, in MPa/K. The compliances that turn that into strain, at the volume of 0 K, are S₁₁ + S₁₂ = 9.60, S₁₃ = −9.37 and S₃₃ = 39.3 per TPa.", "Zero-point motion changes the static crystal's volume by +0.46%, and warming to 300 K by a further +1.23%, which makes 21.05 Å³ per atom. The bulk modulus, 49.5 GPa in the static crystal, changes far more steeply with that than a crystal's usually does. So the 35.1 GPa that it comes to when warm isn't counted as a result, and the coefficients, which are divided by it, are less sure. The heat capacity at 300 K is 22.2 J/(K·mol of atoms) at constant volume, and 22.6 at constant pressure.", "The calculated modes' frequencies follow, in cm⁻¹ at the volume of 0 K, with each one's Grüneisen parameter under an even pressure in brackets. At q = (1/4, 0, 0), which stands for 25.0% of the zone: 52 (1.33), 58 (1.29), 82 (0.72), 93 (2.92), 97 (2.48), 100 (1.95), 112 (2.15), 126 (1.64), 130 (2.78), 146 (1.45), 162 (0.41), 178 (0.37), 357 (0.40), 360 (0.44), 415 (0.18), 448 (0.23), 482 (0.29), 488 (0.13). At q = (1/4, 0, 1/2), which stands for 25.0% of the zone: 28 (17), 73 (1.39), 76 (0.80), 82 (2.03), 96 (1.52), 105 (1.94), 120 (2.89), 124 (0.95), 129 (2.32), 131 (1.74), 177 (0.52), 182 (0.69), 357 (0.39), 360 (0.43), 429 (0.26), 441 (0.04), 448 (0.22), 497 (0.19). At q = (1/2, 1/4, 0), which stands for 25.0% of the zone: 2 × 78 (1.75), 2 × 103 (1.32), 2 × 112 (1.93), 2 × 125 (0.52), 2 × 134 (2.49), 2 × 193 (0.29), 2 × 350 (0.42), 2 × 354 (0.42), 2 × 525 (0.19). At q = (1/2, 1/4, 1/2), which stands for 25.0% of the zone: 2 × 85 (1.19), 2 × 97 (0.79), 2 × 110 (2.46), 2 × 125 (0.55), 2 × 135 (2.50), 2 × 198 (0.39), 2 × 350 (0.45), 2 × 355 (0.40), 2 × 520 (0.11).", "In DFT the crystal has no imaginary mode at the wavevectors that were calculated for these numbers, at the volume that it has at rest. But in the learned potential PET-OMat, which relaxes the structure in place of DFT, the crystal doesn't keep its structure. None of the distortions that DFT tried, which a separate search in learned potentials chose and which were frozen in with nothing relaxed, lowers its energy by as much as 0.3 meV per atom. If it has a very soft mode after all, so few wavevectors miss what that adds. Left out are defects, melting and other changes of phase, and any anharmonicity beyond the modes' shift with strain.", "A separate calculation of its harmonic spectrum, by frozen waves, found no imaginary mode at its own wavevectors."]}, "run_times": {"this_property": ["The learned potential PET-OMat, relaxation (6 atoms): 12 s on 4 vCPUs (AMD EPYC).", "The learned potential PET-OMat, search for soft phonons and shears in small supercells, with nothing relaxed (6-atom unit cell, 23 irreducible q-points): 43 s on 4 vCPUs (AMD EPYC).", "The learned potential PET-MAD, search for soft phonons and shears in small supercells, with nothing relaxed (6-atom unit cell, 23 irreducible q-points): 51 s on 4 vCPUs (AMD EPYC).", "Our DFT code, r²SCAN+rVV10 single point, 68 runs (24 atoms): from 5 s to 29 s (both of those: 16 k-points) on 16 vCPUs, summing to 15 min.", "Our DFT code, r²SCAN+rVV10 single point, 25 runs: from 6 s (6 atoms, 192 k-points) to 35 s (24 atoms, 16 k-points) on 4 vCPUs (Intel Xeon), summing to 5.7 min.", "Together these used 4.5 vCPU-hours."]}}